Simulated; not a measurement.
{"title": "Diffusion of Be through Ni₂Si, by Ni vacancies", "series": ["Be in silicides, on a metal's site", "Guests in Ni₂Si, on the Ni site"], "method": "Plane-wave PAW DFT in our DFT code, in a neutral periodic cell of the ideal crystal, of fixed size, at 0 K, with no zero-point energy or spin–orbit coupling. The learned potential PET-OMat-S 1.0 proposed starting structures, and gives none of the values. r²SCAN relaxed them with quicker settings: a 2×2×2 k-mesh, a smearing of 0.2 eV, coarser grids, larger cores for a host's late metals, and plane waves that fade out around 390 eV. r²SCAN's energies are single points at those structures, on a 7×7×6 mesh (interpolated from a coarser one) with that cutoff at 510 eV and a search for lower electronic and magnetic states, and are extrapolated from a smearing of 0.1 eV to none. PBEsol, RPBE and optB86b-vdW gave single points on the coarse mesh, with spin only where r²SCAN has moments and with those structures stretched to each one's own lattice, and take r²SCAN's correction for the mesh.", "search": "The potential found 49 forms and tried 126 paths between them. r²SCAN then made 35 relaxations, screened the saddles that could matter by single points, and made 19 climbing-image elastic bands, from bent starts. No saddle's vibrations were calculated. The search allows one vacancy, within 4.6 Å of the guest, and at most one host atom on a wrong site, so it leaves out clusters of vacancies. This is diffusion through the perfect lattice, while in a real film grain boundaries are often much faster.", "definitions": "The migration barrier is the highest saddle of the lowest path found on which the guest can travel without end, over the defect's lowest form. The pair has to travel as a whole, so the vacancy must also get round the guest, or leave it and come back. A binding energy is positive where the two attract. The activation energies are the highest saddle over the lone guest on its site, with and without the cost of making the vacancy, and hold at low temperature while few guests are paired. But where a vacancy costs less than the binding energy, most guests on these sites are paired in equilibrium, so the one with equilibrium vacancies counts from the pair, and equals the migration barrier. Clusters aren't allowed for. A guest that prefers another sort of site has to pay that difference too. A removed host atom goes to a reservoir at either of two limits. Each is where the host meets that pure element (face-centred cubic Ni; diamond-cubic Si) or, if that comes first, where the other element's vacancies cost nothing. Each method has its own limits, which are named as in r²SCAN. These are outer bounds, which ignore antisites, the host's other compounds and any that the guest would form. A relaxation volume is by how much the defect would swell the crystal at a fixed shape (which the bulk modulus also assumes), and directions are on the conventional cell's three axes.", "known_errors": "Against measurements, the main method's activation energies with equilibrium vacancies, taken at a pure element's chemical potential or midway between the two and not at these records' narrower limits, were 51% off on average (2.25 eV, and at worst 101% too high, for Mo in MoSi₂) for 10 cases in TiC, ZrC, NbC, NiAl, MoSi₂, TiSi₂, CoSi₂ and TiN, and 9 were too high. That misses our mark for the values. The other functionals erred alike. The cell's size and the search's limits explain a part. The rest, which wasn't tested, is probably that real samples are off stoichiometry, and diffuse by clusters of defects or along boundaries. So diffusion in a real film may be many decades faster. The barrier wasn't checked apart from the other terms. In tests, a final mesh 1.6 times as dense moved 9 barriers by 0.01 eV on average (0.4% of their size, and 0.03 eV at most), and 21 vacancies' formation energies by 0.03 eV on average (1.4% of their size, and 0.13 eV at most). Cells of twice the size moved 14 barriers by 0.09 eV on average (3.0% of their size, and 0.39 eV at most), and 12 vacancies' formation energies by 0.07 eV on average (2.3% of their size, and 0.29 eV at most). VASP in our DFT code's place moved 7 barriers by 0.01 eV on average (0.3% of their size, and 0.02 eV at most), and 4 vacancies' formation energies by 0.01 eV on average (0.3% of their size, and 0.02 eV at most). The search can miss a lower path or form. Of 53 routes that a test searched again, twice as hard and with other potentials, 4 ended with a saddle or a resting form over 0.1 eV lower, and 2 with one that much higher, by up to 23% of the barrier. Binding energies are less sure in proportion. The denser mesh moved 7 of them by 0.03 eV on average (9% of their size, and 0.06 eV at most), and the larger cells moved 10 by 0.04 eV (10%, and 0.14 eV at most).", "host": {"name": "Ni₂Si", "structure": "Co₂Si type", "space_group": "Pnma (62)", "r²SCAN lattice constants, Å": [4.93, 3.698, 7.01], "r²SCAN bulk modulus, GPa": 219, "supercell": "96 sites, at least 10.19 Å from their images", "formation energy, eV per atom": {"r²SCAN": -0.53, "PBEsol": -0.62, "RPBE": -0.51, "optB86b-vdW": -0.54}, "r²SCAN mean Bader charges, e": {"Ni": -0.28, "Si": 0.56}, "r²SCAN chemical potentials, in eV from the pure elements'": {"Ni-rich": {"Ni": 0.0, "Si": -1.58}, "Si-rich": {"Ni": -0.79, "Si": 0.0}}}, "values": {"migration barrier, eV": {"r²SCAN": 1.24, "PBEsol": 1.32, "RPBE": 0.99, "optB86b-vdW": 1.13}, "vacancy's formation energy, eV": {"against pure Ni": {"r²SCAN": 1.15, "PBEsol": 1.26, "RPBE": 1.13, "optB86b-vdW": 1.16}, "Ni-rich": {"r²SCAN": 1.15, "PBEsol": 1.26, "RPBE": 1.13, "optB86b-vdW": 1.16}, "Si-rich": {"r²SCAN": 0.36, "PBEsol": 0.32, "RPBE": 0.36, "optB86b-vdW": 0.36}}, "activation energy with equilibrium vacancies, eV": {"Ni-rich": {"r²SCAN": 2.24, "PBEsol": 2.45, "RPBE": 1.99, "optB86b-vdW": 2.16}, "Si-rich": {"r²SCAN": 1.45, "PBEsol": 1.51, "RPBE": 1.22, "optB86b-vdW": 1.35}}, "binding energy of the lowest pair, eV": {"r²SCAN": 0.15, "PBEsol": 0.14, "RPBE": 0.13, "optB86b-vdW": 0.14}, "activation energy at a fixed concentration of vacancies, eV": {"r²SCAN": 1.09, "PBEsol": 1.19, "RPBE": 0.86, "optB86b-vdW": 1.0}, "the path's highest hop that moves the guest": {"in which": "the guest moves 2.64 Å", "its top over the lowest pair, eV": {"r²SCAN": 1.14, "PBEsol": 1.21, "RPBE": 0.99, "optB86b-vdW": 1.05}}, "directions": "That barrier is for travel along [0 1 0] or any equivalent. A vacancy that goes further than 4.6 Å from the guest wasn't tried, and might open more directions at that barrier.", "migration barrier within the (0 0 1) plane or any equivalent (an upper bound), eV": {"r²SCAN": 1.47, "PBEsol": 1.57, "RPBE": 1.23, "optB86b-vdW": 1.37}, "migration barrier in all three dimensions (an upper bound), eV": {"r²SCAN": 1.5, "PBEsol": 1.57, "RPBE": 1.24, "optB86b-vdW": 1.37}, "agreement": "r²SCAN, PBEsol, RPBE and optB86b-vdW put the migration barrier from 0.99 to 1.32 eV, a spread of 27% of r²SCAN's value."}, "rates": {"about": "Each is log₁₀ of a rate in s⁻¹, as ν exp(−E/kT) with that functional's energy. ν is 3.4 THz, the frequency in a sine-shaped well of the limiting hop's r²SCAN height, length and mass. That leaves out the entropy and the number of equivalent hops, which can add two or more decades, and an error of 0.1 eV is 0.75 decades at 400 °C.", "one pair's passages over the highest saddle": {"100 °C": {"r²SCAN": -4.2, "PBEsol": -5.4, "RPBE": -0.8, "optB86b-vdW": -2.8}, "400 °C": {"r²SCAN": 3.3, "PBEsol": 2.6, "RPBE": 5.2, "optB86b-vdW": 4.1}, "800 °C": {"r²SCAN": 6.7, "PBEsol": 6.3, "RPBE": 7.9, "optB86b-vdW": 7.2}}}, "the lowest form, in r²SCAN": {"form": "The guest is on a site of Ni, 0.28 Å from its centre. Empty site: Ni (2.8 Å from the guest).", "guest's nearest atoms' distances, Å": {"Ni": [2.28, 2.36, 2.37, 2.49, 2.49, 2.5, 2.5], "Si": [2.42, 2.42, 2.47, 2.47, 2.69]}, "guest's Bader charge, e": 1.57, "guest's Bader volume, Å³": 2.2, "guest's moment, μB": 0.0, "relaxation volume, Å³": -5.7, "atoms around the guest (x y z from it, Å)": "Ni 0.58 0.00 2.20; Ni -2.36 0.00 0.05; Ni 2.35 0.00 0.34; Si -1.26 1.79 -1.03; Si -1.26 -1.79 -1.03; Si 1.21 1.88 1.04; Si 1.21 -1.88 1.04; Ni 1.23 1.76 -1.27; Ni 1.23 -1.76 -1.27; Ni -1.12 1.82 1.30; Ni -1.12 -1.82 1.30; Si 0.76 0.00 -2.58; Si -1.72 0.00 2.54"}, "the highest saddle, in r²SCAN": {"on a hop in which": "an atom of Ni moves 2.56 Å", "that atom's nearest atoms' distances, Å": {"Si": [2.18, 2.19, 2.22], "Ni": [2.5, 2.65, 2.69, 2.74]}, "guest's nearest atoms' distances, Å": {"Si": [2.26, 2.31, 2.36, 2.37], "Ni": [2.32, 2.38, 2.38, 2.42, 2.44, 2.57, 2.6]}, "guest's Bader charge, e": 1.57, "guest's Bader volume, Å³": 2.1, "guest's moment, μB": 0.0, "relaxation volume, Å³": -2.0, "atoms around the guest (x y z from it, Å)": "Si 0.74 1.76 -1.23; Si 0.29 -1.99 -1.12; Ni -0.93 -1.83 1.08; Si 0.27 -0.18 2.34; Si -2.30 -0.02 0.59; Ni 1.49 1.56 1.00; Ni -0.47 -0.03 -2.34; Ni -1.58 1.67 -0.76; Ni 1.88 -0.27 -1.52; Ni -0.90 1.71 1.70; Ni 1.51 -1.87 0.98; Ni -2.47 -1.09 -1.30; Si 2.97 -0.15 0.52"}, "path": {"about": "Energies here are r²SCAN's with the quicker settings, over form A, which is the lowest with the final ones. These hops can be repeated without end, and each round advances the guest by 3.7 Å along [0 1 0] on average.", "forms": {"A": {"energy, eV": 0.0, "form": "The guest is on a site of Ni, 0.28 Å from its centre. Empty site: Ni (2.8 Å from the guest)."}, "B": {"energy, eV": 0.31, "form": "The guest is on a site of Ni, 0.24 Å from its centre. Empty site: Ni (2.5 Å from the guest)."}, "C": {"energy, eV": 0.18, "form": "The guest is on a site of Ni, 0.27 Å from its centre. Empty site: Ni (2.6 Å from the guest)."}, "D": {"energy, eV": 0.39, "form": "The guest is on a site of Ni, 0.08 Å from its centre. Empty site: Ni (2.8 Å from the guest)."}, "E": {"energy, eV": 0.31, "form": "The guest is on a site of Ni, 0.1 Å from its centre. Empty site: Ni (2.7 Å from the guest)."}, "F": {"energy, eV": 0.32, "form": "The guest is on a site of Ni, 0.13 Å from its centre. Empty site: Ni (3.5 Å from the guest)."}}, "hops": [{"from": "A", "to": "B", "in which": "an atom of Ni moves 2.14 Å", "top, eV": 1.13}, {"from": "B", "to": "C", "in which": "an atom of Ni moves 2.47 Å", "top, eV": 1.06}, {"from": "C", "to": "D", "in which": "the guest moves 2.64 Å", "top, eV": 1.15}, {"from": "D", "to": "E", "in which": "an atom of Ni moves 2.04 Å", "top, eV": 1.08}, {"from": "E", "to": "F", "in which": "an atom of Ni moves 2.56 Å", "top, eV": 1.23}, {"from": "F", "to": "E", "in which": "an atom of Ni moves 2.56 Å", "top, eV": 1.23}, {"from": "E", "to": "D", "in which": "an atom of Ni moves 2.04 Å", "top, eV": 1.08}, {"from": "D", "to": "C", "in which": "the guest moves 2.64 Å", "top, eV": 1.15}, {"from": "C", "to": "B", "in which": "an atom of Ni moves 2.47 Å", "top, eV": 1.06}, {"from": "B", "to": "A", "in which": "an atom of Ni moves 2.14 Å", "top, eV": 1.13}]}, "run_times": ["r²SCAN relaxation of the perfect supercell, in our DFT code (96 atoms): 31 s on 16 vCPUs (AMD EPYC).", "r²SCAN single points at the full cutoff, on the fine mesh with a search for lower electronic states, and on the coarse mesh, in our DFT code, 14 runs (95 to 96 atoms): 29 to 44 s each on one H100.", "single points in PBEsol, RPBE, optB86b-vdW, in our DFT code, 4 runs (95 to 96 atoms): 9 to 48 s each on one H100.", "relaxations of a reference crystal or molecule in each functional, in our DFT code, 8 runs (1 to 12 atoms): 6 to 52 s each on 8 vCPUs (AMD EPYC).", "a search for forms and paths with the learned potential PET-OMat-S 1.0, which only proposes structures (95 atoms): 496 s on 8 vCPUs (AMD EPYC).", "a stretch of the search for the lowest path, which is many r²SCAN relaxations and elastic bands, in our DFT code (95 atoms): 365 s on one H100.", "a search for single sites' forms with the learned potential PET-OMat-S 1.0, which only proposes structures, 2 runs (95 to 96 atoms): 63 to 501 s each on 4 vCPUs (AMD EPYC).", "r²SCAN relaxations of one site, in our DFT code, 2 runs (95 to 96 atoms): 147 to 171 s each on 8 vCPUs (AMD EPYC, Intel Xeon 6975P-C)."]}